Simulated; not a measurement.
{"formula": "Bi4Ta2O11", "space_group": "P-1", "property": "point defect", "of": {"defect": "Cl on O's site", "site": ["O", "2i", 0.0947, 0.6131, 0.118]}, "method": {"name": "r²SCAN supercell at one k-point, searched from several starting structures in PBEsol, corrected for its size, and set against HSE06's band edges", "program": "VASP 6.6.1, with our DFT code for the band edges and the permittivity, and pydefect 0.10.1 for the correction", "known_error": "Twenty donors' levels were 0.15 eV from measured ones on average, but the seven deeper than 0.1 eV were 0.4 off and the worst 1.4; formation energies were 0.5 eV off for Schottky and Frenkel pairs, nearly all in halides, and a like calculation of neutral oxygen vacancies was 0.8 eV off."}, "notes": ["Only the nearest neighbours are listed, so longer bonds may be left out. In such a compound of Bi and Ta, HSE06's gap may be too wide as well as too narrow, and the levels' depths err with it. The edges' error also passes into the formation energies of charged states, and of those with a shallow or localised carrier.", "The remaining notes are on the crystal's structure and ground state.", "With spin–orbit coupling a gap in r²SCAN is usually too narrow, so it needn't be nearer the real one than the gap without."], "caution": "The crystal's structure or ground state is in some doubt; see the notes after the results.", "values": {"host_band_gap_eV": 4.06, "stable_charges": [1, -1], "transition_levels": [{"charges": "+1/-1", "above_valence_band_eV": 3.06, "below_conduction_band_eV": 1.0}], "formation_energy_with_fermi_level_at_valence_band_top_eV": {"+1": -0.1, "0": 3.19, "-1": 6.01}, "formation_energy_with_fermi_level_in_mid_gap_eV": 1.93, "growth_for_these_energies": {"favours_the_defect": "most", "chemical_potentials_from_elements_at_0_K_eV": {"Cl": -2.32, "O": -2.19}, "in_equilibrium_with": ["elemental Bi", "solid BiTaO₄ from the Materials Project", "solid Bi₄TaO₈Cl from the Materials Project"]}, "capture_of_a_carrier": {"charge_before": -1, "captures": "hole", "zero_phonon_line_eV": 2.83, "relaxation_energy_eV": 0.73, "mean_phonon_energy_meV": 43, "huang_rhys_factor": null, "classical_barrier_to_nonradiative_capture_eV": 1.49, "emission_peak_if_radiative_eV": 2.09, "emission_width_at_300_K_eV": 0.51}}, "structure": {"cell": {"a": 6.613, "b": 7.668, "c": 9.942, "alpha": 79.01, "beta": 89.57, "gamma": 89.87}, "sites": [["Bi", "2i", 0.0679, 0.0488, 0.3169], ["Bi", "2i", 0.1096, 0.5459, 0.3317], ["Bi", "2i", 0.2491, 0.8732, 0.023], ["Bi", "2i", 0.2644, 0.3749, 0.0196], ["Ta", "2i", 0.4105, 0.2024, 0.6906], ["Ta", "2i", 0.4155, 0.703, 0.6865], ["O", "2i", 0.0408, 0.0875, 0.1049], ["O", "2i", 0.0947, 0.6131, 0.118], ["O", "2i", 0.1316, 0.2576, 0.651], ["O", "2i", 0.1315, 0.6565, 0.673], ["O", "2i", 0.2832, 0.2691, 0.2623], ["O", "2i", 0.2862, 0.8542, 0.2629], ["O", "2i", 0.3428, 0.9464, 0.713], ["O", "2i", 0.3884, 0.1754, 0.8947], ["O", "2i", 0.4123, 0.6335, 0.9014], ["O", "2i", 0.4821, 0.4537, 0.685], ["O", "2i", 0.4941, 0.7823, 0.4998]], "relaxed_in": "r²SCAN", "starting_structure": "a calculated one from the Materials Project"}, "ground_state": {"method": "r²SCAN", "program": "our DFT code", "energy_above_hull_meV_per_atom": 0, "magnetic_order": "none"}, "notes_on_the_results": {"notes": ["Charges from +1 to −1 were calculated, in a supercell of 68 atoms whose images lie 10.1 Å apart. There, at one mean-value k-point, away from Γ, VASP relaxed eleven defect structures with PBEsol, and then, with r²SCAN, the best at each charge that the defect held. A relaxation stops, often at its first step in the second functional, once it is predicted to gain under 4 meV more in the first or 8 meV in the second, and that gain is counted. One that runs out of steps may have up to 50 meV left. The size correction (after Kumagai and Oba) uses a static permittivity of 33 to 89 by axis. Of three sites it is on the one that is lowest at a charge of +1, by 0.25 and 1.02 eV in PBEsol. Its other charges were started only there, and on another site its levels may differ. Of the eleven sites that O has, only three were calculated.", "Aligned by the mean electrostatic potential, HSE06's valence-band top lies 0.52 eV below r²SCAN's, and its conduction-band bottom 0.25 eV above r²SCAN's, whose gap is 3.29 eV with the supercell's settings. These values leave out spin–orbit coupling, which narrows the ground state's gap by 0.38 eV. Unless it is said below, a deep level stays put while those edges move, so its depth changes by that edge's shift.", "The level (+1/−1) takes more than one electron at once (negative U), and there the charge 0 lies 0.23 eV higher.", "At a charge of +1, it has 4 Bi at 2.68 to 2.90 Å and 6 O at 2.96 to 3.20 Å, where O had 4 Bi at 2.09 to 2.74 Å and 5 O at 2.85 to 3.05 Å, and lies 0.4 Å off the site, and one Bi atom has moved 0.9 Å away from the defect's site. At a charge of −1, it has 4 Bi at 2.74 to 2.83 Å and 6 O at 2.94 to 3.29 Å, where O had 4 Bi at 2.09 to 2.74 Å and 5 O at 2.85 to 3.05 Å, and lies 0.4 Å off the site, and one Bi atom has moved 1.0 Å away from the defect's site.", "At a charge of −1 the defect can capture a hole from the valence-band top, which frees 2.83 eV. The atoms then move, by 5.8 amu^½ Å in mass-weighted distance, and give 0.73 eV to phonons, so the emission peaks at 2.09 eV. Of that relaxation, 0.18 eV is the correction for the cell's size, mostly for the ions' polarisation beyond it. The motion and its forces are only those within the cell. By the forces that set off that motion, the phonons' mean energy is 43 meV, and so the Huang–Rhys factor is 17. That makes the band 0.42 eV wide at half its height in the cold, and 0.51 eV at 300 K. The two states' parabolas cross 1.5 eV up, which is the classical barrier to capture without light. Any error in HSE06's gap passes into these energies. This capture is at the level (0/−1), 2.83 eV above the valence-band top and 1.23 eV below the conduction-band bottom. That isn't among the levels above, since the state at a charge of 0 misses being stable by 0.23 eV where it comes nearest. In that state, with one unpaired electron and 63% of the atoms' spin on two Bi, it has 4 Bi at 2.70 to 2.83 Å and 7 O at 2.96 to 3.27 Å, where O had 4 Bi at 2.09 to 2.74 Å and 6 O at 2.85 to 3.05 Å, and lies 0.3 Å off the site, and one Bi atom has moved 0.8 Å away from the defect's site. Stiff modes rule the phonons' mean energy, and far softer ones the atoms' motion, so that Huang–Rhys factor can't be trusted. The hole is taken from its band's edge, though by this method it first traps itself in this crystal, by 0.60 eV, which would lower the zero-phonon line by as much. In our tests in GaN, this method's emission peaks were 0.15 to 0.9 eV too low.", "Cl₂ and O₂ are taken as no richer than at 1000 K and 1 bar, and all else is at 0 K. With the Fermi level less than 0.10 eV above the valence-band top its energy is below zero, so it would form until it had pushed the Fermi level back.", "The remaining notes are on the crystal's structure and ground state.", "The ground state's band edges weren't searched for again with spin–orbit coupling, so its gap with that may be too wide.", "Without spin–orbit coupling, a wide gap in r²SCAN of an oxide of Bi is typically within about 10% of the measured edge of absorption."]}, "run_times": {"this_property": ["Our DFT code, r²SCAN single point (34 atoms, 18 k-points): 9 s on 16 vCPUs (AMD EPYC).", "Our DFT code, HSE06 single point with band energies (34 atoms, 18 k-points, bands at 2 k-points): 4.4 min on 16 vCPUs (AMD EPYC).", "Our DFT code, r²SCAN single point with band energies (34 atoms, 48 k-points, bands at 4 k-points): 16 s on 16 vCPUs (AMD EPYC).", "Our DFT code, r²SCAN DFPT Γ-point phonons, permittivity and Born charges with their ground state (34 atoms, 18 k-points, further k-points of its own for the field's response): 2.5 min on 16 vCPUs (AMD EPYC).", "pydefect, finite-size charge corrections, 17 runs: 2 to 3 s each on 4 vCPUs (AMD EPYC), summing to 36 s.", "Its runs, timed or not, include those on the perfect crystal, and any on an element, but not those behind its hull of competing phases."]}}